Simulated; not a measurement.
{"formula": "Y2RhIr", "space_group": "Fm-3m", "property": "optical response and colour of a metal", "method": {"name": "r²SCAN", "program": "dft", "known_error": "In our tests on 21 metals, its reflectance near 633 nm missed the measured one by 4 percentage points in the median, but by 19 to 28 in copper, TiN and AuAl₂, and in an earlier test by 38 in VN."}, "notes": ["The spectrum is that of independent particles, without local fields or spin–orbit coupling. The free electrons' damping isn't calculated, but taken as 0.1 eV. The transitions between bands are smeared by 0.1 eV, and their lifetimes, which would smooth peaks and dips, are left out.", "A reflectance is a flat surface's at normal incidence, and the colour is that of its mirror reflection in daylight. They and ε are means over polarisations. The film is free-standing and has that mean ε, and the sunlight is AM1.5G. The sphere is far smaller than the wavelength, and a value for a range is a mean over photon energy. The dip is the lowest clear local minimum from 390 to 750 nm, and its place is only rough.", "The lowest plasmon is taken as the first energy at which ε₁ rises through zero with an ε₂ under 2, or under 5 if that zero is sharp. The strongest peak of energy loss can lie far higher. Over 8 eV ε₁ often grazes zero, so the plasmon can be many eV wide, and another zero could have counted. Its energy hasn't been tested against measurement."], "structure": {"cell": {"a": 6.829}, "sites": [["Y", "8c", 0.25, 0.25, 0.25], ["Rh", "4a", 0, 0, 0], ["Ir", "4b", 0.5, 0.5, 0.5]], "relaxed_in": "r²SCAN", "starting_structure": "a calculated one from the Materials Project"}, "values": {"unscreened_plasma_energy_of_free_electrons_eV": 4.06, "lowest_plasmon_eV": 10.84, "interband_onset_eV": null, "reflectance_percent": {"450 nm": 32, "550 nm": 53, "633 nm": 64, "650 nm": 65}, "permittivity_at_633_nm": {"ε1": -8.1, "ε2": 10}, "dip_in_reflectance": {"wavelength_nm": 390, "reflectance_percent": 31}, "interband_ε2": {"0.5 eV": 109, "0.75 eV": 59, "1 eV": 44, "1.25 eV": 26, "1.5 eV": 18, "2 eV": 9.5, "3 eV": 7.5, "5 eV": 12}, "plasmonic_quality_−ε1/ε2_at_633_nm": 0.81, "colour_CIELAB": {"L*": 77, "a*": 5, "b*": 23, "C*": 24}, "sunlight_absorbed_by_an_opaque_piece_percent": 37, "daylight_through_a_10_nm_film_percent": 46, "absorption_of_a_small_sphere_in_water_um2_per_um3": {"400 to 700 nm": 25, "700 to 1350 nm": 4.7}, "mean_interband_ε2_from_800_to_2500_nm": 46}, "ground_state": {"method": "r²SCAN", "program": "dft", "energy_above_hull_meV_per_atom": 0, "magnetic_order": "none"}, "notes_on_the_results": {"notes": ["The mean ε₁ first rises through zero at 2.50 eV, but with an ε₂ of 6.0 that is too damped to count as a plasmon. The lowest zero that is sharp, or has little loss, is the plasmon at 10.84 eV.", "Up to 8 eV, the mean ε₂ of the transitions between bands has a local peak of 14 at 4.8 eV. It is already over 1 at 0.3 eV, the lowest energy that is looked at, so no onset is given. A clear window, in which it stays under 1 just above the plasmon, is looked for only where the plasmon lies under 5 eV.", "Between 0.5 and 5 eV, a small sphere of it in water absorbs with its most prominent peak at 2.39 eV, where its cross-section for each volume is 39 μm² per μm³ and ε is −2.0 + 6.2i. The sphere's plasmon needs ε₁ near −3.5 and a small ε₂."]}, "run_times": {"this_property": ["r²SCAN single point with independent-particle optics (4 atoms, 9×9×9 k-mesh, 74 bands, k·p interpolation between the k-points): 23 s on 4 vCPUs (AMD EPYC)."]}}